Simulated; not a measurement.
{"formula": "CsEr2Ag3Te5", "space_group": "Cmcm", "property": "orbital make-up of the electronic states", "method": {"name": "r²SCAN+rVV10, with Löwdin's projections of the states", "program": "our DFT code", "known_error": "In our tests on 61 crystals, our DFT code and VASP agreed within 0.05 eV on a centre and 1 point on a share nine times in ten, but another choice of orbitals often changes a share by 10 to 60% of itself, and typically moves a centre by 0.1 eV, or by 0.3 for an early metal's d and 0.7 for a metal's p."}, "notes": ["Our DFT code projects the states on free atoms' orbitals, made orthogonal by Löwdin's method, and our own script averages over energy, so counts and shares are approximate.", "A shell's centre is the mean energy of the middle 80% of its filled states, over all its element's atoms, and its marks are the means around their 10% and 90% points. Its count includes its share of the bonds, so a formally empty shell has one too.", "Energies are from the valence-band top, and states are counted down to −12 eV, or −17 for Cs 5p, Er 5d, Te 5s and Te 5p. A shell may have gaps between its marks, so its centre is a mean and needn't be a level. Weight in a distant band can pull a mark far out, and the centre too.", "The shares of the highest filled and the lowest empty state are means over any states that are degenerate with them. Those within 0.3 eV can differ, since a flatter band nearby can outweigh that state.", "The rest of the states lies in shells that aren't named, such as most elements' outer s, or in no orbital, as between the atoms. Most metals' empty p shells aren't projected on, so their neighbours' counts and shares take in part of that weight.", "The empty d shell of Cs isn't projected on, so the other atoms' shares take in part of that weight.", "The d shell of Er is wide enough to take in part of the neighbours' states, so its weight in the filled states can be too high.", "These states are calculated without spin–orbit coupling, which would split Cs 5p and Te 5p.", "The remaining notes are on the crystal's structure and ground state.", "Er is calculated as trivalent, with its 4f electrons held in the core, so their moment and levels are left out. Its PAW file is pslibrary's, regenerated with an added f projector that was set by agreement with VASP.", "r²SCAN+rVV10 puts Cu's and Ag's filled d levels too high, so such a compound's gap is typically 0.6 to 1.1 eV too narrow, and can close.", "With spin–orbit coupling a gap in r²SCAN+rVV10 is usually too narrow, so it needn't be nearer the real one than the gap without.", "The ground state's values with spin–orbit coupling are our DFT code's without it, plus the changes that VASP finds in r²SCAN, since our DFT code can't add it with our PAW files that hold 4f electrons in the core."], "caution": "The crystal's structure or ground state is in some doubt; see the notes after the results.", "structure": {"cell": {"a": 4.497, "b": 16.239, "c": 18.397}, "sites": [["Cs", "4c", 0, 0.0558, 0.25], ["Ag", "4c", 0, 0.3403, 0.25], ["Ag", "8f", 0, 0.4194, 0.5355], ["Er", "8f", 0, 0.1935, 0.5947], ["Te", "4c", 0, 0.7425, 0.25], ["Te", "8f", 0, 0.1774, 0.0706], ["Te", "8f", 0, 0.4334, 0.1187]], "relaxed_in": "r²SCAN+rVV10", "starting_structure": "a measured one from the Crystallography Open Database"}, "values": {"filled_shells": {"Cs 5p": {"electrons_per_atom": 6.0, "centre_eV": -8.83, "lower_mark_eV": -9.0, "upper_mark_eV": -8.7}, "Ag 4d": {"electrons_per_atom": 9.9, "centre_eV": -4.39, "lower_mark_eV": -5.1, "upper_mark_eV": -2.7}, "Er 5d": {"electrons_per_atom": 1.9, "centre_eV": null, "lower_mark_eV": null, "upper_mark_eV": -1.3}, "Te 5s": {"electrons_per_atom": 1.7, "centre_eV": -11.24, "lower_mark_eV": -11.6, "upper_mark_eV": -8.9}, "Te 5p": {"electrons_per_atom": 4.8, "centre_eV": -2.62, "lower_mark_eV": -4.9, "upper_mark_eV": -1.0}}, "shares_within_0.3_eV_of_the_valence_band_top_percent": {"Te 5p": 81, "Ag 4d": 13, "Er 5d": 4, "the rest": 2}, "shares_within_0.3_eV_of_the_conduction_band_bottom_percent": {"Er 5d": 65, "Te 5p": 9, "Te 5s": 2, "Ag 4d": 2, "the rest": 22}, "shares_of_the_highest_filled_state_percent": {"Te 5p": 85, "Ag 4d": 13, "Er 5d": 1, "the rest": 2}, "shares_of_the_lowest_empty_state_percent": {"Er 5d": 63, "Te 5p": 8, "Te 5s": 3, "Ag 4d": 2, "the rest": 23}}, "ground_state": {"method": "r²SCAN+rVV10", "program": "our DFT code", "energy_above_hull_meV_per_atom": 0, "magnetic_order_without_4f_moments": "none"}, "notes_on_the_results": {"notes": ["Part of Er 5d lies far down, among the s bands, which pull its lower mark down to −9.7 eV, and can pull its centre too, which comes out at −3.22 eV, so neither is given as a value.", "The highest energy at which Cs 5p holds most of the states is −8.67 eV, and the next band begins 3.15 eV above that.", "The remaining notes are on the crystal's structure and ground state.", "The ground state's band edges weren't searched for again with spin–orbit coupling, so its gap with that may be too wide."]}, "run_times": {"this_property": ["Our DFT code, r²SCAN+rVV10 single point with density of states (22 atoms, 108 k-points, 507-point k-mesh for the density of states): 2.6 min on 16 vCPUs (AMD EPYC)."]}}